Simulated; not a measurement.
{"formula": "RbNa2Mn3(P2O7)2Cl", "space_group": "C2/c", "property": "a calculation that gave no result", "of": {"calculation": "magnetocrystalline anisotropy", "settings": {"functional": "r2SCAN", "self-consistent": false}}, "method": {"name": "magnetocrystalline anisotropy, for the crystal as relaxed in r²SCAN+U (U = 1.7 eV on Mn)", "program": "dft"}, "notes": ["The remaining notes are on the crystal's structure and ground state.", "In our tests on oxides of divalent Mn or Ni, the gap in r²SCAN with a U was mostly too narrow, by up to 1.8 eV.", "r²SCAN+U can choose the wrong magnetic order, or give one to a crystal that really has none."], "structure": {"cell": {"a": 21.173, "b": 5.243, "c": 13.857, "beta": 119.55}, "sites": [["Rb", "4a", 0, 0, 0], ["Na", "8f", 0.2208, 0.0269, 0.1544], ["Mn", "4e", 0, 0.5522, 0.25], ["Mn", "8f", 0.1565, 0.0126, 0.8443], ["P", "8f", 0.1184, 0.4948, 0.6702], ["P", "8f", 0.1581, 0.4848, 0.4932], ["O", "8f", 0.0405, 0.5005, 0.6457], ["O", "8f", 0.1076, 0.4525, 0.0478], ["O", "8f", 0.1189, 0.3713, 0.8832], ["O", "8f", 0.1547, 0.2359, 0.7076], ["O", "8f", 0.1585, 0.1976, 0.4786], ["O", "8f", 0.1664, 0.2907, 0.2447], ["O", "8f", 0.2317, 0.4052, 0.0735], ["Cl", "4e", 0, 0.0403, 0.25]], "relaxed_in": "r²SCAN+U (U = 1.7 eV on Mn)", "starting_structure": "a measured one from the Crystallography Open Database"}, "ground_state": {"method": "r²SCAN+U", "program": "dft", "energy_above_hull_meV_per_atom": 0, "magnetic_order": "antiferromagnetic"}, "notes_on_the_results": {"notes": ["The anisotropy is not settled, since the spins' response to spin–orbit coupling comes out unstable. An unstable response may be the method's fault, or the calculated collinear order may be no minimum."]}, "run_times": {"this_calculation": ["r²SCAN single point with force-theorem magnetic anisotropy, stopped by an error, 2 runs (100 atoms, 8 k-points, spin-polarised): 20 min each on 16 vCPUs (AMD EPYC).", "r²SCAN single point with force-theorem magnetic anisotropy, stopped by an error (100 atoms, 8 k-points, spin-polarised): 21 min on 32 vCPUs (AMD EPYC).", "Together these used 22 vCPU-hours."]}}